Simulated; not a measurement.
{"formula": "Tl3Dy3HfS8", "space_group": "R-3m", "property": "relaxed structure and formation energy", "method": {"name": "r²SCAN+rVV10", "program": "our DFT code"}, "notes": ["A learned potential took the relaxation's first steps, and DFT finished it. No distortion of lower symmetry was looked for, except any that an order of spins or orbitals brings, so the crystal may be unstable against one.", "The values with spin–orbit coupling rest on a further run, with no atom moved. All the others leave it out. In our tests on six compounds, our DFT code and VASP differed by 0.01 eV per atom on average in the coupling's effect on the formation energy.", "The hull is built from a list of measured and predicted phases of these elements, in the same method. Most of those were relaxed by a learned potential and then loosely by DFT, which in a few left the potential's cell as it was.", "A label such as S1 counts that element's sites, in the structure's order.", "Our list of phases has no other structure of this formula, so none was compared.", "Dy is calculated as trivalent, with its 4f electrons held in the core, so their moment and levels are left out. Its PAW file is pslibrary's, regenerated with an added f projector that was set by agreement with VASP.", "Holding 4f in the core leaves false steps in formation energy from one lanthanide to the next. The energy above the hull mostly cancels these steps. A frozen 4f shell overstates the lanthanides' contraction. In our r²SCAN tests against measured cells, insulators' volumes were typically 2% too large with Pr or Nd and 1 to 2% too small with Dy to Tm, against 0.5% too large with Y, La or Lu.", "The gap in r²SCAN+rVV10 is typically 20 to 30% too narrow, by our tests.", "Its values with spin–orbit coupling are our DFT code's without it, plus the changes that VASP finds in r²SCAN, since our DFT code can't add it with our PAW files that hold 4f electrons in the core."], "values": {"formation_energy_eV_per_atom": -1.744, "energy_above_hull_meV_per_atom": 9, "band_gap_eV": 1.34, "gap_is_direct": true, "least_direct_gap_eV": 1.34, "density_g_per_cm3": 6.42, "volume_Å3_per_atom": 26.46, "magnetic_order_without_4f_moments": "none", "formation_energy_with_spin_orbit_eV_per_atom": -1.713, "band_gap_with_spin_orbit_eV": 1.3, "least_direct_gap_with_spin_orbit_eV": 1.3, "dimensions_of_bonding": 3, "is_polar": false, "nearest_neighbours_Å": {"Hf–S": 2.58, "Dy–S": 2.71, "Tl–S": 3.18}, "neighbours": {"Tl": "6 S (4 at 3.18 and 2 at 3.19 Å)", "Dy": "6 S (2 at 2.71 and 4 at 2.73 Å) [DyS₆ octahedron, angles 82 to 98°]", "Hf": "6 S at 2.58 Å [HfS₆ octahedron]", "S1": "3 Dy at 2.71 Å and 3 Tl at 3.19 Å", "S2": "1 Hf at 2.58 Å, 2 Dy at 2.73 Å and 2 Tl at 3.18 Å"}, "shortest_distances_of_other_pairs_Å": {"Tl–Tl": 3.9, "Dy–Dy": 3.9, "Dy–Hf": 3.9}, "lowest_mixture_of_other_formulas": [{"formula": "TlDyS2", "space_group": "R-3m", "share_of_atoms": 0.533, "formation_energy_eV_per_atom": -1.739, "structure_is_from": "the Materials Project"}, {"formula": "Dy2HfS5", "space_group": "Pnma", "share_of_atoms": 0.267, "formation_energy_eV_per_atom": -2.219, "structure_is_from": "the Materials Project"}, {"formula": "Tl2HfS3", "space_group": "P2_1/m", "share_of_atoms": 0.2, "formation_energy_eV_per_atom": -1.174, "structure_is_by_analogy": true}], "energy_above_that_mixture_meV_per_atom": 9}, "structure": {"cell": {"a": 7.809, "c": 22.543}, "sites": [["Tl", "9d", 0.5, 0, 0.5], ["Dy", "9e", 0.5, 0, 0], ["Hf", "3a", 0, 0, 0], ["S", "6c", 0, 0, 0.2667], ["S", "18h", 0.1575, 0.8425, 0.0643]], "relaxed_in": "r²SCAN+rVV10", "before_relaxation": {"source": "a calculated one from the Alexandria database", "space_group": "R-3m", "cell": {"a": 7.885, "c": 22.817}, "sites": [["Tl", "9d", 0.5, 0, 0.5], ["Dy", "9e", 0.5, 0, 0], ["Hf", "3a", 0, 0, 0], ["S", "6c", 0, 0, 0.2674], ["S", "18h", 0.157, 0.843, 0.0634]]}}, "notes_on_the_results": {"notes": ["Through its 6 S, Tl shares edges with 4 Tl, 4 Dy and 2 Hf, and corners with 6 Dy. Through its 6 S, Dy shares edges with 4 Tl, 4 Dy and 2 Hf, and corners with 6 Tl. Through its 6 S, Hf shares edges with 6 Tl and 6 Dy.", "The formation energy is relative to hcp Tl, hcp Dy (taken without spin, though weak 5d moments would lower that metal by about 20 meV per atom in r²SCAN with 4f frozen), hcp Hf and orthorhombic S₈.", "No moments survive from a start with parallel spins.", "The band gap is direct, at the zone-boundary point k = (0, 0, 1.5). Here k is in the reciprocal axes of the conventional cell.", "In VASP's r²SCAN, the gap with spin–orbit coupling is 1.34 eV, against 1.38 eV without it."], "on_the_method": {"known_error": "On compounds with a large volume per atom in our tests, it missed measured formation enthalpies by 0.06 eV per atom and volumes by 1.7% on average. Its competing phases and elements may have used any of our builds. Put on one zero, their energies agreed within 0.13 meV per atom in nine of ten, but about one magnetic run in fifty ended in another state."}}, "run_times": {"relaxation_and_ground_state": ["The learned potential PET-OMat, first guess at the structure, which DFT may not use (15 atoms): 8 s on 4 vCPUs (Intel Xeon).", "Our DFT code, r²SCAN+rVV10 single point (15 atoms, 25 k-points, spin-polarised): 29 s on 4 vCPUs (Intel Xeon).", "Our DFT code, r²SCAN+rVV10 relaxation (15 atoms, 25 k-points, 6 steps): 31 s on 4 vCPUs (Intel Xeon).", "Our DFT code, r²SCAN+rVV10 relaxation (15 atoms, 100 k-points, 2 steps): 28 s on 16 vCPUs (Intel Xeon).", "Our DFT code, r²SCAN+rVV10 single point with band energies (15 atoms, 25 k-points, bands at 38 k-points): 11 s on 16 vCPUs (Intel Xeon).", "Our DFT code, r²SCAN+rVV10 single point with band energies (15 atoms, 25 k-points, bands at 3 k-points): 19 s on 4 vCPUs (Intel Xeon)."]}}